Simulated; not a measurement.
{"formula": "SrIr4Zn8", "space_group": "I4/mmm", "property": "relaxed structure and formation energy", "method": {"name": "r²SCAN", "program": "dft", "known_error": "On alloys and other crystals with few anions or none in our tests, it missed measured formation enthalpies by 0.05 eV per atom and volumes by 1.5% on average. Its competing phases and elements may have used any of our builds. Put on one zero, their energies agreed within 0.13 meV per atom in nine of ten, but about one magnetic run in fifty ended in another state."}, "notes": ["A learned potential took the relaxation's first steps, and DFT finished it. No distortion of lower symmetry was looked for, except any that an order of spins or orbitals brings, so the crystal may be unstable against one.", "The values with spin–orbit coupling rest on a further run, with no atom moved. All the others leave it out.", "The hull is built from a list of measured and predicted phases of these elements, in the same method. Most of those were relaxed by a learned potential and then loosely by DFT, which in a few left the potential's cell as it was.", "In our tests the cohesive energies of 22 transition metals missed by 0.4 eV per atom on average, and a compound carries its elements' errors in proportion.", "The states at the Fermi level are averaged over about 0.1 eV.", "A label such as Zn1 counts that element's sites, in the structure's order.", "The formation energy is relative to fcc Sr (ferromagnetic in r²SCAN, unlike the real metal; the moments lower that metal by about 8 meV per Sr atom), fcc Ir and hcp Zn.", "Our list of phases has no other structure of this formula, so none was compared."], "structure": {"cell": {"a": 8.624, "c": 5.571}, "sites": [["Sr", "2a", 0, 0, 0], ["Ir", "8f", 0.25, 0.25, 0.25], ["Zn", "8i", 0.3328, 0, 0], ["Zn", "8j", 0.2646, 0.5, 0]], "relaxed_in": "r²SCAN", "before_relaxation": {"source": "a calculated one from the Alexandria database", "space_group": "I4/mmm", "cell": {"a": 8.736, "c": 5.615}, "sites": [["Sr", "2a", 0, 0, 0], ["Ir", "8f", 0.25, 0.25, 0.25], ["Zn", "8i", 0.3334, 0, 0], ["Zn", "8j", 0.2657, 0.5, 0]]}}, "values": {"formation_energy_eV_per_atom": -0.325, "energy_above_hull_meV_per_atom": 15, "cohesive_energy_eV_per_atom": 3.56, "band_gap_eV": 0.0, "states_at_fermi_level_per_eV_per_atom": 0.35, "unenhanced_sommerfeld_coefficient_mJ_per_K2_per_mol_of_atoms": 0.82, "density_g_per_cm3": 11.06, "volume_Å3_per_atom": 15.94, "magnetic_order": "none", "formation_energy_with_spin_orbit_eV_per_atom": -0.315, "band_gap_with_spin_orbit_eV": 0.0, "states_at_fermi_level_with_spin_orbit_per_eV_per_atom": 0.4, "dimensions_of_bonding": 3, "is_polar": false, "nearest_neighbours_Å": {"Ir–Zn": 2.57, "Sr–Zn": 2.87}, "neighbours": {"Sr": "12 Zn (4 at 2.87 and 8 at 3.45 Å) and 8 Ir at 3.35 Å", "Ir": "8 Zn (4 at 2.57 and 4 at 2.66 Å), 2 Ir at 2.79 Å and 2 Sr at 3.35 Å [distorted icosahedron]", "Zn1": "4 Ir at 2.66 Å, 5 Zn (2 at 2.70, 1 at 2.88 and 2 at 2.91 Å) and 1 Sr at 2.87 Å", "Zn2": "4 Ir at 2.57 Å, 6 Zn (2 at 2.70, 2 at 2.87 and 2 at 2.91 Å) and 2 Sr at 3.45 Å"}, "lowest_mixture_of_other_formulas": [{"formula": "Ir4Zn9", "space_group": "I4/mmm", "share_of_atoms": 0.556, "formation_energy_eV_per_atom": -0.305, "structure_is_from": "our own calculations"}, {"formula": "SrIr2Zn3", "space_group": "P6/mmm", "share_of_atoms": 0.359, "formation_energy_eV_per_atom": -0.383, "structure_is_by_analogy": true}, {"formula": "SrIrZn3", "space_group": "P4/nmm", "share_of_atoms": 0.086, "formation_energy_eV_per_atom": -0.379, "structure_is_from": "OQMD"}], "energy_above_that_mixture_meV_per_atom": 15}, "notes_on_the_results": {"notes": ["The relaxed crystal is itself among the listed phases, one from Alexandria.", "No lower state came from starting with parallel spins."]}, "run_times": {"relaxation_and_ground_state": ["The learned potential PET-MAD, first guess at the structure, which DFT may not use (13 atoms): 12 s on 4 vCPUs (AMD EPYC).", "r²SCAN single point, 5 runs (13 atoms): from 6 s (160 k-points, light settings) to 21 s (384 k-points) on 4 vCPUs, summing to 76 s.", "r²SCAN relaxation (13 atoms, 180 k-points, 6 steps): 22 s on 4 vCPUs (Intel Xeon 6975P-C).", "r²SCAN single point with band energies (13 atoms, 256 k-points, bands at 139 k-points): 30 s on 4 vCPUs (Intel Xeon 6975P-C).", "r²SCAN single point with density of states (13 atoms, 6×6×6 k-mesh, 12×12×12 k-mesh for the density of states): 16 s on 4 vCPUs (AMD EPYC 9R45).", "r²SCAN+SOC single point with density of states (13 atoms, 6×6×6 k-mesh, 12×12×12 k-mesh for the density of states): 49 s on 16 vCPUs (AMD EPYC).", "Together these used 23 vCPU-minutes."]}}